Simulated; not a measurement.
{"formula": "Ba2Pt8As", "space_group": "Amm2", "property": "plasma frequency and Fermi velocity", "method": {"name": "r²SCAN", "program": "The DFT code and BoltzTraP2 26.3.1", "known_error": "In our tests on 28 metals, its plasma frequencies missed the measured ones by 13% in the median and were mostly too high, most of all in the magnets Fe and FeSn, at 1.7 and 2.6 times the measured."}, "notes": ["BoltzTraP2 interpolated the bands from 1120 irreducible k-points. The sums over the Fermi surface are at 300 K, without spin–orbit coupling. The plasma frequency is Drude's, unscreened. All electrons are taken to have one mean free path λ, which isn't calculated. Correlations that make electrons heavier are left out."], "structure": {"cell": {"a": 4.268, "b": 18.279, "c": 5.591}, "sites": [["Ba", "4d", 0, 0.1224, 0], ["Pt", "2a", 0, 0, 0.4962], ["Pt", "2b", 0.5, 0, 0.151], ["Pt", "4d", 0, 0.2023, 0.4999], ["Pt", "4e", 0.5, 0.1135, 0.4978], ["Pt", "4e", 0.5, 0.2492, 0.2475], ["As", "2b", 0.5, 0, 0.7229]], "relaxed_in": "r²SCAN", "starting_structure": "a calculated one, made by putting other elements into a structure from the Materials Project or the Crystallography Open Database and relaxing it with the learned potential PET-OMat"}, "values": {"plasma_frequency_eV": 3.16, "rms_fermi_velocity_1e5_m_per_s": 4.08, "resistivity_times_mean_free_path_1e-16_ohm_m2": 21.2, "lowest_plasma_frequency_eV": 2.4, "highest_plasma_frequency_eV": 4.02, "resistivity_times_mean_free_path_along_best_axis_1e-16_ohm_m2": 13.7, "resistivity_times_mean_free_path_along_worst_axis_1e-16_ohm_m2": 36.8}, "ground_state": {"method": "r²SCAN", "program": "dft", "energy_above_hull_meV_per_atom": 0, "magnetic_order": "none"}, "notes_on_the_results": {"notes": ["The plasma frequency is 4.02 eV along a, 2.84 along c and 2.40 along b, with a root mean square of 3.16. On their own k-mesh, these sums have 0.46 states per eV and atom at the Fermi level.", "The resistivity times λ is 13.7 × 10⁻¹⁶ Ω m² along a, 24.5 along c and 36.8 along b, with a harmonic mean of 21.2."]}, "run_times": {"this_property": ["r²SCAN single point with band energies, 8 runs (11 atoms, 240 k-points): from 17 s (bands at 70 k-points) to 46 s (bands at 320 k-points) on 16 vCPUs (AMD EPYC), summing to 4.6 min.", "BoltzTraP2, band interpolation and Boltzmann transport, 4 runs (11 atoms, 5 bands): from 3 s (70 irreducible k-points) to 8 s (1,120 irreducible k-points) on 4 vCPUs (AMD EPYC), summing to 20 s.", "Together these used 75 vCPU-minutes."]}}